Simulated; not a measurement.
{"formula": "C11H20AuClN2", "space_group": "C2/c", "property": "relaxed structure and formation energy", "method": {"name": "r²SCAN+rVV10", "program": "dft", "known_error": "On molecular and organic crystals with hydrogen in our tests, none with a Hubbard U, it put 14 formation energies 0.1 eV per atom below their measured enthalpies, and made volumes 5% too small, on average. Its competing phases and elements may have used any of our builds. Put on one zero, their energies agreed within 0.13 meV per atom in nine of ten, but about one magnetic run in fifty ended in another state."}, "notes": ["The values with spin–orbit coupling rest on a further run, with no atom moved. All the others leave it out.", "The hull is built from a list of measured and predicted phases of these elements, in the same method. Most of those were relaxed by a learned potential and then loosely by DFT, which in a few left the potential's cell as it was.", "In our tests the cohesive energies of 22 transition metals missed by 0.4 eV per atom on average, and a compound carries its elements' errors in proportion.", "The formation energy leaves out zero-point energy, which matters with so much hydrogen.", "The cohesive energy is relative to free atoms, and not to free molecules.", "An organic compound can lie far above the hull and still keep, since its bonds change only over high barriers.", "The groups are judged by their atoms' distances, and leave out bonds to metals.", "A label such as H1 counts that element's sites, in the structure's order.", "The formation energy is relative to N₂ molecules, H₂ molecules, fcc Au, graphite and Cl₂ molecules.", "Our list of phases has no other structure of this formula, so none was compared.", "In a crystal of molecules, the gap in r²SCAN+rVV10 was typically 35 to 45% narrower than by G₀W₀ in our tests.", "With spin–orbit coupling a gap in r²SCAN+rVV10 is usually too narrow, so it needn't be nearer the real one than the gap without."], "structure": {"cell": {"a": 11.078, "b": 11.482, "c": 10.764, "beta": 106.64}, "sites": [["N", "8f", 0.09, 0.0257, 0.3243], ["H", "8f", 0.1127, 0.2125, 0.3431], ["H", "8f", 0.1102, 0.0177, 0.0752], ["H", "8f", 0.1083, 0.1532, 0.9948], ["H", "8f", 0.1295, 0.3828, 0.0581], ["H", "8f", 0.1311, 0.4385, 0.4436], ["H", "8f", 0.1894, 0.4496, 0.2117], ["H", "8f", 0.1855, 0.359, 0.5895], ["H", "8f", 0.2331, 0.1496, 0.532], ["H", "8f", 0.2488, 0.1039, 0.1087], ["H", "8f", 0.2335, 0.1744, 0.8299], ["Au", "4e", 0, 0.7817, 0.25], ["C", "4e", 0, 0.9543, 0.25], ["C", "8f", 0.0562, 0.1402, 0.2964], ["C", "8f", 0.1651, 0.0764, 0.0328], ["C", "8f", 0.2062, 0.0141, 0.9265], ["C", "8f", 0.2156, 0.4058, 0.1334], ["C", "8f", 0.2154, 0.4076, 0.5162], ["Cl", "4e", 0, 0.5825, 0.25]], "relaxed_in": "r²SCAN+rVV10", "before_relaxation": {"source": "a measured one from the Crystallography Open Database", "space_group": "C2/c", "cell": {"a": 11.134, "b": 11.735, "c": 11.071, "beta": 107.61}, "sites": [["N", "8f", 0.0892, 0.0243, 0.3247], ["H", "8f", 0.1028, 0.2023, 0.3353], ["H", "8f", 0.1144, 0.0293, 0.0631], ["H", "8f", 0.1159, 0.1434, 0.9927], ["H", "8f", 0.1404, 0.386, 0.0653], ["H", "8f", 0.1437, 0.4326, 0.4483], ["H", "8f", 0.1895, 0.4514, 0.1926], ["H", "8f", 0.1938, 0.368, 0.5759], ["H", "8f", 0.2331, 0.1382, 0.5231], ["H", "8f", 0.2364, 0.102, 0.0954], ["H", "8f", 0.2391, 0.1554, 0.832], ["Au", "4e", 0, 0.7851, 0.25], ["C", "4e", 0, 0.957, 0.25], ["C", "8f", 0.0554, 0.1366, 0.2963], ["C", "8f", 0.1646, 0.0782, 0.0284], ["C", "8f", 0.2058, 0.0144, 0.9276], ["C", "8f", 0.2137, 0.4102, 0.1299], ["C", "8f", 0.2173, 0.4099, 0.5135], ["Cl", "4e", 0, 0.5913, 0.25]]}}, "values": {"formation_energy_eV_per_atom": -0.157, "energy_above_hull_meV_per_atom": 125, "cohesive_energy_eV_per_atom": 4.34, "band_gap_eV": 4.39, "gap_is_direct": false, "least_direct_gap_eV": 4.46, "density_g_per_cm3": 2.09, "volume_Å3_per_atom": 9.37, "magnetic_order": "none", "formation_energy_with_spin_orbit_eV_per_atom": -0.156, "band_gap_with_spin_orbit_eV": 4.27, "least_direct_gap_with_spin_orbit_eV": 4.33, "covalent_groups_of_non_metals_per_formula_unit": {"C11H20N2": 1}, "dimensions_of_bonding": 0, "is_polar": false, "nearest_neighbours_Å": {"H–C": 1.07, "N–C": 1.36, "Au–C": 1.98, "Au–Cl": 2.29}, "neighbours": {"N": "3 C (1 at 1.36, 1 at 1.38 and 1 at 1.50 Å)", "H1, H2, H3, H4, H5, H6, H7, H8, H9 and H10": "1 C at 1.07 to 1.09 Å", "Au": "1 C at 1.98 Å and 1 Cl at 2.29 Å (C–Au–Cl 180°)", "C1": "2 N at 1.36 Å (106° apart) and 1 Au at 1.98 Å", "C2": "1 H at 1.07 Å, 1 C at 1.35 Å and 1 N at 1.38 Å (C–C–N 107°)", "C3, C5 and C6": "3 H at 1.09 Å and 1 C at 1.52 to 1.53 Å", "C4": "1 N at 1.50 Å and 3 C (1 at 1.52 and 2 at 1.53 Å)", "Cl": "1 Au at 2.29 Å"}, "lowest_mixture_of_other_formulas": [{"formula": "CH4", "space_group": "I-43m", "share_of_atoms": 0.464, "formation_energy_eV_per_atom": -0.258, "structure_is_from": "the Materials Project"}, {"formula": "C", "share_of_atoms": 0.221}, {"formula": "NH4Cl", "space_group": "P-43m", "share_of_atoms": 0.171, "formation_energy_eV_per_atom": -0.706, "structure_is_from": "the Materials Project"}, {"formula": "NH3", "space_group": "P2_13", "share_of_atoms": 0.114, "formation_energy_eV_per_atom": -0.365, "structure_is_from": "the Materials Project"}, {"formula": "Au", "share_of_atoms": 0.029}], "energy_above_that_mixture_meV_per_atom": 125}, "measured": ["Measured at 150 K: a = 11.134 Å, b = 11.735 Å, c = 11.071 Å and β = 107.61° (Baker et al., Dalton transactions, 2005; COD 7000050). The relaxed volume is 4.8% smaller. In the measured cell, the relaxed fractional coordinates put every atom but H within 0.11 Å of its measured place, and every H within 0.24 Å. A measured place of H is often rough, above all where it was found with X-rays, which hardly see H and put it too near the atom that it is bonded to."], "notes_on_the_results": {"notes": ["DFT reaches this structure both by itself and after a learned potential has taken the relaxation's first steps. No distortion of lower symmetry was looked for, except any that an order of spins or orbitals brings, so the crystal may be unstable against one.", "The strongest bonds, judged by their lengths, form separate AuC₁₁N₂H₂₀Cl groups, and the shortest contact between those is H–H at 2.43 Å. Between atoms other than H it is C–C at 3.47 Å.", "No moments survive from a start with parallel spins.", "The band gap is indirect, from the zone-boundary point k = (0, 1, 0) to a point near k = (0.08, 0.06, −0.25). The least direct gap lies at a point near k = (0.36, 0.53, −0.3). Here k is in the reciprocal axes of the conventional cell."]}, "run_times": {"relaxation_and_ground_state": ["The learned potential PET-MAD, first guess at the structure, which DFT may not use (70 atoms): 32 s on 4 vCPUs (Intel Xeon).", "r²SCAN+rVV10 single point, 3 runs (70 atoms): from 6 s (12 k-points) to 17 s (18 k-points, spin-polarised) on 16 vCPUs (AMD EPYC), summing to 40 s.", "r²SCAN+rVV10 relaxation, 4 runs (70 atoms): from 16 s (12 k-points, 7 steps) to 28 s (18 k-points, 11 steps) on 16 vCPUs, summing to 85 s.", "r²SCAN+rVV10 single point with band energies, 2 runs (70 atoms, 18 k-points): 14 s (bands at 49 k-points) and 17 s (bands at 41 k-points) on 16 vCPUs (AMD EPYC).", "r²SCAN+rVV10+SOC single point with band energies, 2 runs (70 atoms, 12 k-points): 23 s (bands at 12 k-points) and 66 s (with a search for the band edges over many further k-points) on 16 vCPUs.", "Together these used 67 vCPU-minutes."]}}